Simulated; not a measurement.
{"formula": "ScPt6Sb", "space_group": "P4/mmm", "property": "Mössbauer parameters", "of": {"nucleus": "121Sb"}, "method": {"name": "r²SCAN", "program": "dft", "known_error": "In our tests its isomer shifts missed 16 measured ones by 0.5 mm/s on average, and its quadrupole couplings missed 83 measured ones of various elements, three of them Sb's, by 10% in the median."}, "notes": ["The parameters are for atoms at rest. Velocities are for the γ ray of 37.13 keV. The coupling is eQVzz, for the ground level's tabulated quadrupole moment Q of −543 mb (Stone, IAEA, INDC(NDS)-0833, 2021).", "The isomer shift is against InSb, from the density at the nucleus by a straight line that is fitted to the measured shifts of 16 sites. In our tests that line put InSb itself at +0.47 mm/s, and not at zero. How well it ranks similar crystals hasn't been tested.", "Spin–orbit coupling is left out, which can move the gradients at and beside Pt and Sb. In our tests it moved some heavy elements' by next to nothing, and Bi's in Bi₂Se₃ by over half."], "structure": {"cell": {"a": 3.999, "c": 8.092}, "sites": [["Sc", "1a", 0, 0, 0], ["Pt", "1c", 0.5, 0.5, 0], ["Pt", "1d", 0.5, 0.5, 0.5], ["Pt", "4i", 0, 0.5, 0.2449], ["Sb", "1b", 0, 0, 0.5]], "relaxed_in": "r²SCAN", "starting_structure": "a calculated one from the Alexandria database"}, "values": {"sites": {"Sb": {"isomer_shift_mm_per_s": 0.64, "quadrupole_coupling_mm_per_s": -1.29, "Vzz_1e21_V_per_m2": 2.94, "asymmetry": 0, "Vzz_axis": "along c"}}}, "ground_state": {"method": "r²SCAN", "program": "dft", "energy_above_hull_meV_per_atom": 60, "magnetic_order": "none"}, "notes_on_the_results": {"notes": ["By Löwdin's projections, Sb's valence shell holds 1.68 s and 3.11 p electrons, of which the p orbital along the axis of Vzz holds 1.03 electrons, and the two across it 1.04 each on average. These counts move charge from anions to cations, so they compare only between sites with like neighbours, and to about 0.03 electron. In our tests an imbalance of under 0.2 electron followed the gradient poorly. In a few test crystals an s electron was worth about −19 mm/s of shift, and a p electron +1."]}, "run_times": {"this_property": ["r²SCAN single point with electric field gradients (8 atoms, 3,072 k-points): 15 s on 16 vCPUs (AMD EPYC).", "r²SCAN single point with electric field gradients (8 atoms, 1,440 k-points): 29 s on 4 vCPUs (AMD EPYC).", "r²SCAN single point (8 atoms, 648 k-points): 26 s on 4 vCPUs (AMD EPYC).", "Together these used 7.7 vCPU-minutes."]}}